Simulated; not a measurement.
{"material": "amorphous SiO₂/largely crystalline HfO₂ with an oxide layer of 50% Ag and 50% Sr, at 10.9×10¹⁴ cations/cm²", "family": "thinner and thicker dipole layers between amorphous silica and largely crystalline hafnia", "design": {"dopant": "Ag", "codopant": "Sr", "share": 50, "cations": 12}, "added_cations_1e14_per_cm2": {"Ag": 5.44, "Sr": 5.44}, "method": "Learned potentials made this structure. NEP89 quenched the two films, and PET-MAD relaxed them, and then, with every mass set to 25 u, melted the middle of the stack at 5000 K, held it at 3200 K for 4.5 ps, cooled it to 1400 K in 9 ps and then to 100 K, and relaxed it. r²SCAN at 500 eV (PAW, Γ point, dipole correction) then relaxed it for up to 12 steps, towards 0.12 eV/Å. Atoms tagged 0 stayed where the potentials put them, and those tagged 2 moved as one body. The undoped stacks' and crystalline oxides' values were calculated beforehand in the DFT code, with the same PAW files. A threshold shift is the vacuum step of a blank, which is the same stack with a layer of HfO₂, less this stack's. The blank's layer has as many cations as this one. What HSE06 adds to the blank is taken from a blank with eight. No cell was tested for whether bonds still join the silica to the hafnia.", "check_against_measurements": "At this dose the method failed its check. With La, Al and Y, mean shifts from the blank were 0.37 V off, where predicting no shift gives 0.29, though the three came out in the measured order. From the stack with no layer, which wasn't the check's zero, they were 0.20 V off. The measured values were interpolated or scaled from other doses, and the other elements and quantities are unchecked at this one. No measured shift was compared for Ag. Measured with Sr alone, in other stacks: the most negative of five caps of unknown dose (Kirsch et al., Applied Physics Letters, 2008), whose shifts were 0.25 to 0.6 V in size (Sivasubramani et al., VLSI Symposium 2007).", "limits": "There is no silicon channel, gate metal or fixed charge, and the layer was put at the interface by hand. The potentials have no explicit long-range electrostatics. PET-MAD's energies favour large dipoles more than r²SCAN's do, so it probably exaggerates differences between layers. The slab's free faces can set its gap. The melt's height is fixed by an assumed volume for each oxide, which the added thickness mostly repeats.", "note": "This is one small glass. Its step scatters from glass to glass by 0.6 to 1.2 V, depending on the layer, so only the mean of many is a prediction. A state's shares are as the DFT code divides it among the atoms, and another division would give other shares.", "zero_of_the_shifts": "The blank only adds HfO₂ to HfO₂, which should shift nothing, yet its vacuum step lies 0.41 ± 0.05 V from that of the stack with no layer, for an unknown cause. So the zero of these shifts is unsure by about that much, and those from the blank were mostly more negative than the measured ones.", "threshold_shift_of_all_cells_V": {"mean": -1.502, "standard_error": 0.084, "cells": 121, "mean_from_the_stack_with_no_layer": -1.075}, "r2SCAN": {"vacuum_step_hafnia_less_silica_eV": -0.505, "slab_gap_eV": 2.609, "highest_filled_state_shares": {"O": 0.44, "Si": 0.03, "Hf": 0.0, "Ag": 0.53, "Sr": 0.0}, "lowest_empty_state_shares": {"O": 0.48, "Si": 0.07, "Hf": 0.01, "Ag": 0.41, "Sr": 0.03}, "threshold_shift_V": -1.103, "largest_force_left_eV_per_angstrom": 0.082, "dopants": {"Ag": {"effective_coordination_number": 3.05, "oxygen_bond_angstrom": 2.297, "share_of_its_oxygens_on_Si": 0.94, "share_of_its_oxygens_on_Hf": 0.22}, "Sr": {"effective_coordination_number": 4.76, "oxygen_bond_angstrom": 2.521, "share_of_its_oxygens_on_Si": 0.48, "share_of_its_oxygens_on_Hf": 0.64}}, "Si_O_Si_bridges": 39, "oxygens_on_one_Si": 18, "O_O_bonds": 0}, "structure_from_the_learned_potentials": {"cell_angstrom": [10.5, 10.5, 30.0], "elements": "O Si O O O O Si O O O Si O O O Si O O Si O Si O Si O O O Si O Si Si O Si Si O O O O Si O O O O O Si O O O O O Si Si Si Si O O O O O O O O Si O O Si Si Si O O Si O Si O Hf O O O Hf Hf Hf O O O Hf Hf O O O Hf Hf O O Hf O O O O Hf O O Hf Hf Hf O O O O O O Hf O Hf O O O O O Hf O Hf Hf O Hf O Hf O O O O O O Hf O Hf O O O O O Hf Hf O O O O Ag O O Sr Ag O Ag Sr O O Sr Sr Ag O O Ag O Sr Ag O Sr", "tags": "101011110110010110111010100010111101110000100001001010100100000101101100222222211122122112121111122112221122211121212121212121212211221212111211111111111111111111111", "positions_angstrom": [[5.044, 0.525, 15.742], [9.276, 6.598, 8.841], [1.843, 9.92, 10.911], [2.996, 5.014, 5.124], [9.474, 3.812, 11.088], [7.512, 0.397, 11.494], [8.77, 5.2, 11.499], [1.443, 0.172, 13.443], [1.563, 6.036, 6.855], [5.888, 6.972, 12.187], [0.982, 9.684, 12.279], [9.256, 2.443, 7.409], [2.486, 1.594, 8.848], [8.216, 10.331, 14.011], [8.118, 1.306, 7.298], [9.466, 1.723, 12.75], [4.688, 4.579, 12.401], [5.619, 5.34, 8.395], [4.364, 0.682, 11.027], [3.415, 9.981, 10.599], [0.028, 10.004, 17.343], [3.418, 9.474, 7.378], [9.562, 4.368, 19.289], [8.483, 7.932, 8.323], [2.614, 1.425, 16.287], [4.455, 5.193, 5.827], [5.246, 6.572, 5.465], [1.819, 4.564, 6.192], [5.748, 5.432, 11.617], [4.248, 5.209, 7.485], [4.005, 0.95, 16.959], [1.754, 2.851, 9.656], [3.611, 7.379, 13.558], [8.747, 6.304, 10.326], [0.328, 7.123, 8.788], [1.505, 5.859, 13.894], [8.684, 0.283, 12.536], [2.828, 3.895, 10.14], [0.644, 3.569, 8.696], [4.739, 2.2, 7.541], [10.146, 8.079, 6.413], [4.772, 8.794, 6.802], [4.832, 8.113, 12.764], [6.522, 4.073, 7.876], [7.016, 1.912, 6.264], [3.622, 9.763, 8.981], [6.17, 6.789, 7.923], [6.804, 4.004, 19.118], [5.922, 2.996, 6.785], [5.887, 7.631, 6.55], [10.397, 2.783, 11.978], [8.675, 8.676, 6.897], [9.867, 9.753, 12.002], [8.685, 10.321, 6.946], [0.941, 2.165, 10.936], [0.257, 4.085, 6.088], [2.465, 3.141, 6.713], [7.252, 4.798, 11.852], [2.119, 8.528, 7.231], [7.323, 1.287, 8.712], [10.026, 3.853, 7.542], [3.101, 0.407, 6.645], [5.366, 3.873, 5.525], [2.019, 7.428, 13.878], [0.922, 7.451, 7.294], [9.054, 10.415, 17.85], [1.238, 8.101, 12.633], [9.201, 5.213, 7.942], [0.047, 5.09, 13.89], [5.529, 5.422, 9.989], [3.167, 1.871, 7.393], [7.318, 8.254, 6.059], [9.724, 2.398, 23.346], [8.369, 9.402, 24.807], [3.118, 5.898, 24.817], [8.368, 5.897, 24.808], [9.736, 5.897, 23.34], [7.067, 4.145, 24.446], [9.736, 9.399, 23.338], [6.503, 5.952, 17.456], [6.775, 9.384, 21.07], [8.974, 6.966, 18.818], [1.822, 7.647, 24.447], [7.074, 7.648, 24.438], [1.85, 2.684, 19.794], [8.31, 0.662, 22.856], [5.919, 2.4, 24.875], [0.268, 6.291, 19.48], [8.125, 7.781, 20.724], [3.06, 4.14, 22.866], [1.331, 8.094, 19.855], [1.814, 0.65, 24.454], [9.495, 6.042, 21.257], [1.283, 5.876, 17.904], [7.08, 2.393, 20.996], [8.256, 9.319, 18.735], [5.516, 2.515, 19.554], [0.666, 2.398, 24.876], [5.589, 4.145, 23.062], [2.995, 4.101, 20.779], [2.996, 7.414, 20.74], [4.484, 5.898, 23.344], [0.34, 4.145, 23.063], [5.928, 5.903, 24.866], [4.632, 2.241, 17.727], [3.758, 10.288, 18.148], [3.073, 7.65, 22.862], [5.588, 0.652, 23.062], [4.472, 2.399, 23.353], [9.651, 2.455, 21.203], [10.454, 2.619, 19.229], [6.989, 5.852, 20.877], [5.93, 9.396, 24.868], [0.103, 2.788, 17.294], [5.599, 7.65, 23.05], [9.396, 9.434, 21.229], [7.067, 0.651, 24.445], [3.961, 9.278, 20.964], [4.484, 9.4, 23.346], [6.727, 9.904, 15.443], [3.11, 2.401, 24.835], [5.319, 9.349, 19.321], [8.311, 4.139, 22.858], [8.14, 4.188, 20.8], [0.677, 5.901, 24.87], [4.051, 7.391, 19.032], [3.118, 9.401, 24.818], [4.264, 2.48, 21.161], [0.34, 0.652, 23.063], [3.059, 0.662, 22.867], [5.62, 5.807, 19.329], [5.647, 9.072, 13.76], [1.816, 4.145, 24.453], [8.361, 2.4, 24.826], [6.017, 9.031, 17.223], [0.351, 7.649, 23.053], [4.298, 5.826, 21.222], [8.324, 7.65, 22.853], [7.934, 0.503, 20.759], [7.485, 7.67, 17.533], [0.514, 3.654, 13.213], [0.676, 9.395, 24.869], [1.741, 5.66, 20.783], [1.664, 8.123, 15.259], [4.417, 2.651, 11.607], [9.783, 4.989, 15.246], [7.905, 8.119, 15.629], [2.481, 3.797, 17.227], [2.477, 5.221, 11.796], [4.138, 4.331, 19.145], [7.098, 2.548, 10.554], [2.167, 8.392, 17.52], [4.223, 8.716, 11.353], [6.481, 7.68, 19.398], [6.346, 9.958, 9.785], [2.022, 0.277, 20.74], [10.033, 8.114, 15.492], [9.143, 1.071, 19.054], [6.221, 0.655, 19.361], [3.62, 0.486, 13.868], [8.134, 0.448, 16.612], [0.331, 1.092, 15.432], [8.199, 7.844, 13.286], [9.568, 5.848, 12.754], [8.479, 4.309, 17.057]]}, "structure_after_r2SCAN": {"cell_angstrom": [10.5, 10.5, 30.0], "elements": "O Si O O O O Si O O O Si O O O Si O O Si O Si O Si O O O Si O Si Si O Si Si O O O O Si O O O O O Si O O O O O Si Si Si Si O O O O O O O O Si O O Si Si Si O O Si O Si O Hf O O O Hf Hf Hf O O O Hf Hf O O O Hf Hf O O Hf O O O O Hf O O Hf Hf Hf O O O O O O Hf O Hf O O O O O Hf O Hf Hf O Hf O Hf O O O O O O Hf O Hf O O O O O Hf Hf O O O O Ag O O Sr Ag O Ag Sr O O Sr Sr Ag O O Ag O Sr Ag O Sr", "tags": "101011110110010110111010100010111101110000100001001010100100000101101100222222211122122112121111122112221122211121212121212121212211221212111211111111111111111111111", "positions_angstrom": [[5.03, 0.407, 15.674], [9.276, 6.598, 8.841], [1.812, 9.915, 10.829], [2.996, 5.014, 5.124], [9.453, 3.785, 11.047], [7.466, 0.326, 11.453], [8.733, 5.16, 11.464], [1.425, 0.125, 13.355], [1.563, 6.036, 6.855], [5.848, 6.925, 12.136], [0.954, 9.648, 12.187], [9.256, 2.443, 7.409], [2.486, 1.594, 8.848], [8.232, 10.243, 13.946], [8.118, 1.306, 7.298], [9.42, 1.674, 12.666], [4.673, 4.532, 12.434], [5.619, 5.34, 8.395], [4.342, 0.669, 10.995], [3.392, 9.965, 10.59], [0.006, 9.847, 17.257], [3.418, 9.474, 7.378], [9.572, 4.249, 19.137], [8.483, 7.932, 8.323], [2.597, 1.256, 16.224], [4.455, 5.193, 5.827], [5.246, 6.572, 5.465], [1.819, 4.564, 6.192], [5.71, 5.38, 11.606], [4.248, 5.209, 7.485], [3.994, 0.808, 16.9], [1.761, 2.854, 9.652], [3.588, 7.325, 13.51], [8.719, 6.29, 10.312], [0.328, 7.123, 8.788], [1.469, 5.829, 13.774], [8.662, 0.22, 12.471], [2.858, 3.892, 10.107], [0.644, 3.569, 8.696], [4.739, 2.2, 7.541], [10.146, 8.079, 6.413], [4.772, 8.794, 6.802], [4.806, 8.066, 12.72], [6.522, 4.073, 7.876], [7.016, 1.912, 6.264], [3.622, 9.763, 8.981], [6.17, 6.789, 7.923], [6.836, 3.856, 19.002], [5.922, 2.996, 6.785], [5.887, 7.631, 6.55], [10.363, 2.758, 11.954], [8.675, 8.676, 6.897], [9.848, 9.721, 11.896], [8.685, 10.321, 6.946], [0.958, 2.183, 10.939], [0.257, 4.085, 6.088], [2.465, 3.141, 6.713], [7.218, 4.746, 11.809], [2.119, 8.528, 7.231], [7.323, 1.287, 8.712], [10.026, 3.853, 7.542], [3.101, 0.407, 6.645], [5.366, 3.873, 5.525], [1.989, 7.397, 13.777], [0.922, 7.451, 7.294], [9.045, 10.295, 17.763], [1.235, 8.069, 12.519], [9.201, 5.213, 7.942], [0.005, 5.077, 13.862], [5.489, 5.4, 9.981], [3.167, 1.871, 7.393], [7.318, 8.254, 6.059], [9.742, 2.248, 23.228], [8.388, 9.252, 24.688], [3.137, 5.748, 24.698], [8.387, 5.748, 24.69], [9.755, 5.747, 23.221], [7.086, 3.996, 24.327], [9.755, 9.249, 23.219], [6.539, 5.819, 17.347], [6.784, 9.24, 20.96], [9.016, 6.885, 18.721], [1.84, 7.498, 24.328], [7.092, 7.499, 24.319], [1.862, 2.606, 19.624], [8.329, 0.512, 22.738], [5.938, 2.25, 24.756], [0.301, 6.168, 19.353], [8.151, 7.633, 20.617], [3.079, 3.991, 22.747], [1.368, 7.966, 19.736], [1.833, 0.5, 24.335], [9.516, 5.887, 21.13], [1.34, 5.767, 17.79], [7.092, 2.254, 20.903], [8.212, 9.216, 18.63], [5.538, 2.38, 19.459], [0.685, 2.248, 24.758], [5.608, 3.996, 22.943], [3.021, 3.975, 20.662], [3.022, 7.273, 20.624], [4.503, 5.749, 23.226], [0.359, 3.996, 22.945], [5.947, 5.754, 24.748], [4.619, 2.104, 17.65], [3.761, 10.151, 18.084], [3.092, 7.5, 22.744], [5.607, 0.502, 22.943], [4.491, 2.25, 23.235], [9.687, 2.338, 21.072], [10.457, 2.503, 19.104], [7.001, 5.699, 20.767], [5.948, 9.247, 24.749], [0.086, 2.65, 17.16], [5.618, 7.5, 22.932], [9.403, 9.289, 21.104], [7.086, 0.501, 24.327], [3.999, 9.125, 20.858], [4.502, 9.25, 23.227], [6.721, 9.806, 15.385], [3.129, 2.251, 24.716], [5.366, 9.206, 19.229], [8.33, 3.989, 22.739], [8.169, 4.05, 20.68], [0.696, 5.752, 24.752], [4.079, 7.248, 18.917], [3.136, 9.251, 24.7], [4.249, 2.318, 21.034], [0.359, 0.503, 22.944], [3.078, 0.512, 22.749], [5.647, 5.663, 19.215], [5.639, 9.018, 13.693], [1.834, 3.996, 24.334], [8.379, 2.25, 24.707], [6.024, 8.894, 17.12], [0.37, 7.499, 22.935], [4.316, 5.684, 21.101], [8.342, 7.501, 22.734], [7.943, 0.356, 20.651], [7.51, 7.531, 17.43], [0.42, 3.609, 13.231], [0.695, 9.246, 24.751], [1.758, 5.519, 20.654], [1.619, 8.097, 15.15], [4.413, 2.585, 11.711], [9.778, 5.054, 15.241], [7.877, 8.017, 15.523], [2.485, 3.649, 17.127], [2.418, 5.107, 11.783], [4.172, 4.193, 19.036], [7.051, 2.492, 10.587], [2.207, 8.24, 17.415], [4.177, 8.694, 11.333], [6.515, 7.528, 19.288], [6.288, 9.948, 9.734], [2.132, 0.183, 20.56], [10.002, 8.028, 15.404], [9.158, 0.948, 18.955], [6.238, 0.524, 19.253], [3.582, 0.443, 13.831], [8.135, 0.362, 16.529], [0.316, 0.923, 15.379], [8.171, 7.803, 13.193], [9.507, 5.802, 12.732], [8.423, 4.086, 16.912]]}, "run_times": ["melt and quench of 2 cells with the learned potential PET-MAD, 64 runs (165 atoms): 2,866 to 7,043 s each on 4 vCPUs (AMD EPYC, Intel Xeon).", "r²SCAN relaxation, 124 runs (165 atoms): 115 to 1,288 s each on 16 vCPUs (AMD EPYC, Intel Xeon).", "HSE06 single point, 4 runs (165 atoms): 513 to 999 s each on 16 vCPUs (AMD EPYC, Intel Xeon)."]}